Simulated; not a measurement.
{"formula": "Ni8In2As", "space_group": "P4/mmm", "property": "optical response and colour of a metal", "method": {"name": "r²SCAN", "program": "dft", "known_error": "In our tests on 21 metals, its reflectance near 633 nm missed the measured one by 4 percentage points in the median, but by 19 to 28 in copper, TiN and AuAl₂, and in an earlier test by 38 in VN."}, "notes": ["The spectrum is that of independent particles, without local fields or spin–orbit coupling. The free electrons' damping isn't calculated, but taken as 0.1 eV. The transitions between bands are smeared by 0.1 eV, and their lifetimes, which would smooth peaks and dips, are left out.", "A reflectance is a flat surface's at normal incidence, and the colour is that of its mirror reflection in daylight. They and ε are means over polarisations. The film is free-standing and has that mean ε, and the sunlight is AM1.5G. The sphere is far smaller than the wavelength, and a value for a range is a mean over photon energy.", "These are the figures of the magnetic order that is given, and can change much with that order. The plasma energy and colour can be far off if the moments are false.", "The lowest plasmon is taken as the first energy at which ε₁ rises through zero with an ε₂ under 2, or under 5 if that zero is sharp. The strongest peak of energy loss can lie far higher. Over 8 eV ε₁ often grazes zero, so the plasmon can be many eV wide, and another zero could have counted. Its energy hasn't been tested against measurement."], "caution": "The crystal's structure or ground state is in some doubt; see the notes after the results.", "structure": {"cell": {"a": 3.715, "c": 10.147}, "sites": [["Ni", "2e", 0, 0.5, 0.5], ["Ni", "2g", 0, 0, 0.3231], ["Ni", "4i", 0, 0.5, 0.1357], ["In", "2h", 0.5, 0.5, 0.3176], ["As", "1a", 0, 0, 0]], "relaxed_in": "r²SCAN", "starting_structure": "a guess, made by putting other elements into another crystal's structure, and relaxing or resizing it with learned potentials"}, "values": {"unscreened_plasma_energy_of_free_electrons_eV": 2.86, "polarisation_of_plasmon_and_onset": "none, as they are those of the mean ε", "lowest_plasmon_eV": 14.66, "interband_onset_eV": null, "reflectance_percent": {"450 nm": 51, "550 nm": 60, "633 nm": 66, "650 nm": 67}, "permittivity_at_633_nm": {"ε1": -11, "ε2": 17}, "interband_ε2": {"0.5 eV": 64, "0.75 eV": 83, "1 eV": 70, "1.25 eV": 48, "1.5 eV": 31, "2 eV": 16, "3 eV": 9.4, "5 eV": 7.3}, "plasmonic_quality_−ε1/ε2_at_633_nm": 0.62, "colour_CIELAB": {"L*": 82, "a*": 1, "b*": 9, "C*": 9}, "sunlight_absorbed_by_an_opaque_piece_percent": 35, "daylight_through_a_10_nm_film_percent": 29, "width_of_hyperbolic_range_eV": 0.0, "absorption_of_a_small_sphere_in_water_um2_per_um3": {"400 to 700 nm": 21, "700 to 1350 nm": 3.5}, "mean_interband_ε2_from_800_to_2500_nm": 61}, "ground_state": {"method": "r²SCAN", "program": "dft", "energy_above_hull_meV_per_atom": 33, "magnetic_order": "ferromagnetic", "kind_of_order_is_decided_in_this_method": false}, "notes_on_the_results": {"notes": ["The free electrons' plasma energy is 2.86 eV (2.9 across c and 2.8 along c). The mean ε₁ first rises through zero at 0.33 eV, but with an ε₂ of 93 that is too damped to count as a plasmon. The lowest zero that is sharp, or has little loss, is the plasmon at 14.66 eV.", "Up to 8 eV, the mean ε₂ of the transitions between bands has a local peak of 88 at 0.8 eV. It is already over 1 at 0.3 eV, the lowest energy that is looked at, so no onset is given. A clear window, in which it stays under 1 just above the plasmon, is looked for only where the plasmon lies under 5 eV.", "Between 0.5 and 5 eV, a small sphere of it in water absorbs with its most prominent peak at 4.32 eV, where its cross-section for each volume is 58 μm² per μm³ and ε is −0.25 + 5.9i for the polarisation that absorbs most. The sphere's plasmon needs ε₁ near −3.5 and a small ε₂.", "From 4.83 eV to 5.43 eV, ε₁ is negative for one polarisation and positive for another, and that is the widest of several such stretches. But to count as hyperbolic it has to be larger in size than ε₂ in both, and no such range is 0.05 eV wide. Within that stretch it comes nearest at 5.16 eV, where ε is −0.64 + 6.7i across c and 1.6 + 8.2i along c.", "The remaining notes are on the crystal's structure and ground state.", "The magnetic order is undecided, since the lowest states are too close to rank with confidence. DFT often gives a metal weak moments that the real one lacks, so this one's may not be real."]}, "run_times": {"this_property": ["r²SCAN single point with independent-particle optics (11 atoms, 784 k-points, 196-point k-mesh for the optics, 179 bands, k·p interpolation between the k-points, spin-polarised): 54 s on 16 vCPUs (AMD EPYC)."]}}